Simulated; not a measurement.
{"fragment": "CH3C", "formula": "C2H3", "face": "β-Mo₂N(001)", "about": "Part of a network of reactions for the thermal atomic layer deposition of Mo2N on itself. The slab was cut from the crystal at rev-vdW-DF2's lattice (a = 4.244, c = 7.987 Å), and is 10.3 Å thick, with its lowest 67% of atoms held and Mo and N outermost. In rev-vdW-DF2 it had the lowest surface energy of 12 endings with the film's own formula, of 8 low-index faces that aren't polar, each in its smallest cell. In rev-vdW-DF2's tests of this slab with Cl, CO and an adatom, a finer k-mesh than the energies' moved an energy of adsorption by up to 0.03 eV (1.3%), a wider cell (where the site was the same) by 0.01 eV (0.4%), and more held layers by 0.01 eV (0.6%), where the percentages are of those energies' mean size. In rev-vdW-DF2 3.5% of the bulk crystal's phonon modes are imaginary, down to 125i cm⁻¹, so it may distort, though this slab didn't. By that functional's static energies this ending would take up more N wherever the film is stable, so a lone fragment here binds to a face that would probably be partly covered. Vibrations are taken on a rigid slab, so by the reduced mass the stretch of a bond to one of its N, other than H's, can be a quarter or more too low. The film is taken to be this form of the crystal, though it may grow in another, or be amorphous.", "method": "Plane-wave PAW DFT. rev-vdW-DF2 made the structures and vibrations, from starts that learned potentials proposed, and r²SCAN+rVV10, optB88-vdW and RPBE are single points on those structures. optB88-vdW is close kin to rev-vdW-DF2, so their agreement shows little, and RPBE has no dispersion, so it binds large fragments too weakly. A star marks what is adsorbed. Each fragment is alone in its cell on a clean face, where a film that grows is crowded and rough. Energies are electronic, with no zero-point energy unless they say so. The slab is Mo72N36, with its lowest 72 atoms held, in a cell of 1.08 nm² by 27.5 Å, with a dipole correction. Its k-mesh is 2×2 shifted for structures and 3×3 shifted for energies, which are extrapolated from a Gaussian smearing of 0.2 eV. Each energy had a search for lower electronic states. rev-vdW-DF2's also tested for a magnet, and the other methods have spin only where it found one. Free molecules and solids were relaxed in rev-vdW-DF2 too, in cells and meshes of their own, and each method has one cutoff for them and the slab. Atoms count as bonded within 1.22 times the sum of their covalent radii plus 0.1 Å, and hollows of different stacking aren't told apart. Wavenumbers are with the slab held still, so by the reduced mass the stretch of a bond to one of its atoms is too low, by up to about half where that atom is much the lighter.", "search": "The learned potential PET-MAD relaxed 40 starts, which were made by docking it at random sites. It then tried 16 changes to the lowest. Another learned potential relaxed 96 more starts. DFT relaxed 2 of the proposed structures.", "known_errors": ["Against 9 binding energies of H, O and small molecules on Ru, Rh and Ir, derived from measurements, the mean absolute error was 0.33 eV (29% of the mean size) in rev-vdW-DF2, 0.49 (43%) in r²SCAN+rVV10, 0.33 (29%) in optB88-vdW and 0.29 (25%) in RPBE. In rev-vdW-DF2, all of them were too strong. RPBE's error is mostly that of NH₃ and two alkanes, which it binds too weakly or not at all. In rev-vdW-DF2, 7 differences between them of over 0.2 eV (0.61 on average) were 25% off, and 100% had the right sign. So rev-vdW-DF2 missed our pass mark (0.2 eV and 25%, with differences under 50% off and 85% right in sign). Trends between faces are barely tested. No measured case had a halogen, a precursor or a large ligand, or was on Mo or a compound.", "A random 75 early fragments were searched again, about three times as hard and from another seed. In rev-vdW-DF2 that found a state over 0.1 eV lower (3% of a mean formation energy) in 6 of them, by at most 0.8 eV. The larger ones among them had had about 50 to 65 starts on PET-MAD, where later ones have 112."], "formation_energy_eV": {"reaction": "2 CH4(g) → CH3C* + 2.5 H2(g)", "rev-vdW-DF2": 0.92, "r²SCAN+rVV10": 1.09, "optB88-vdW": 1.0, "RPBE": 1.8, "range": "0.88 eV, 73% of their mean size (0.17 eV without RPBE)", "signs": "agree"}, "in_rev-vdW-DF2": {"bonded": "C to 4 Mo; C to 1 Mo; H to 1 Mo", "bonds_to_the_slab_Å": {"C1–Mo(s)": [2.17, 2.22, 2.22, 2.28], "C2–Mo(s)": [2.53], "H5–Mo(s)": [2.06]}, "own_bonds_Å": {"C1–C2": 1.51, "C2–H3": 1.1, "C2–H4": 1.1, "C2–H5": 1.17}, "bader_charge_e": -0.94, "bader_charges_e": {"C1": -0.9, "C2": -0.04, "H3": 0.03, "H4": 0.03, "H5": -0.06}, "work_function_eV": {"clean": 4.15, "with_it": 3.87}, "d_band_centre_of_the_bonded_atoms_when_clean_eV": -0.3, "largest_move_of_a_slab_atom_Å": 0.19, "wavenumbers_cm-1": "167 190 332 337 454 471 923 958 1003 1291 1388 1485 2265 2919 2976", "poses_and_their_eV_above_it_on_the_structures_mesh": [["C to 4 Mo; C to 1 Mo; H to 1 Mo", 0.0], ["C to 4 Mo", 0.06]], "structure_Å": "C1 0.00 0.00 0.73; C2 0.57 0.56 2.02; H3 1.11 -0.17 2.64; H4 -0.16 1.11 2.64; H5 1.39 1.37 1.83; Mo(s) 1.38 1.37 -0.24; Mo(s) -1.47 -1.46 -0.23; Mo(s) 1.30 -1.50 -0.26; Mo(s) -1.49 1.31 -0.26"}, "run_times": ["a search for a fragment's poses with the learned potential PET-MAD (113 atoms): 285 s on 16 vCPUs (Intel Xeon).", "relaxations with a learned potential, and not DFT (113 atoms): 6 s on one shared H100.", "rev-vdW-DF2 relaxation of a slab, 3 runs (108 to 113 atoms): 56 to 565 s each on 16 vCPUs (AMD EPYC, Intel Xeon).", "rev-vdW-DF2 single point on a slab, with a search for lower electronic states, 4 runs (108 to 113 atoms): 31 to 1,487 s each on 16 vCPUs (AMD EPYC, Intel Xeon).", "r²SCAN+rVV10 single point on a slab, with a search for lower electronic states, 2 runs (108 to 113 atoms): 227 to 261 s each on 16 vCPUs (AMD EPYC).", "optB88-vdW single point on a slab, with a search for lower electronic states, 2 runs (108 to 113 atoms): 95 to 99 s each on 16 vCPUs (Intel Xeon).", "RPBE single point on a slab, with a search for lower electronic states, 2 runs (108 to 113 atoms): 71 to 122 s each on 16 vCPUs (Intel Xeon).", "rev-vdW-DF2 force constants of an adsorbate by finite differences in the DFT code (113 atoms): 1,225 s on 16 vCPUs (Intel Xeon)."]}